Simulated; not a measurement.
{"guest": "Ir", "face": "Ni(111)", "about": "Ir in place of Ni, from the face inwards. That bears on whether it gathers at the face of a growing film of Ni, or is buried in it.", "method": "Plane-wave PAW DFT in VASP 6.6.1, with its usual datasets at 450 eV. rev-vdW-DF2 made the structures, from the proposals of the learned potential PET-MAD. RPBE, BEEF-vdW and r²SCAN+rVV10 are single points on those, with all lengths scaled to each one's own lattice. The face is an ideal one, in a small cell with no other defect, and energies are electronic unless they say otherwise. The slab is Ni54, 10.1 Å thick with its lowest 18 atoms held, in a cell of 0.48 nm² by 23.6 Å. Its k-mesh is 3×3 for structures and 5×5 for energies, which are extrapolated from a Gaussian smearing of 0.2 eV, and have a dipole correction. The slab is a ferromagnet in every run, and rev-vdW-DF2's nonlocal term has its form for spin. Against rev-vdW-DF2's, lengths are +1.8% in RPBE, +1.2% in BEEF-vdW, -0.6% in r²SCAN+rVV10. The guest is counted from solid Ir, and the atom that it replaces from ferromagnetic solid Ni.", "search": "One Ni atom was replaced in each of 3 of its planes. At each site, PET-MAD relaxed 32 starts up to 1.5 Å off the site, and DFT the lowest one or two that stayed within 2.4 Å of it and left the other atoms on theirs. Any structure in which whole planes of the film had slid was set aside, even if lower, since these values are for the unfaulted film. The guest may be lower between the atoms, on top of the face, or where a neighbour has filled the site, none of which is sought here, and nor is any barrier.", "known_errors": ["Our check against measurements, mostly quoted ones, had only lone atoms in pure metals, with no halogen and only two on a lattice site. It added the interstitials' zero-point energies. For the deepest H's energy against the enthalpy of solution in the bulk, in 14 cases (H), rev-vdW-DF2 was off by a mean 0.11 eV (24% of their mean size), and by 21% in the changes between them, which met our mark. The first figure is 42% in RPBE, 52% in BEEF-vdW and 23% in r²SCAN+rVV10. For the face's state against the deepest, beside the enthalpy of segregation, in 15 cases (C, S, Si and H), rev-vdW-DF2 was off by a mean 0.29 eV (23% of their mean size), and by 56% in the changes between them, which missed our mark. The first figure is 25% in RPBE, 25% in BEEF-vdW and 30% in r²SCAN+rVV10. Those on a lattice site were off by 0.70 eV (50%) and 0.75 eV (79%), against measurements that we had marked beforehand as weak.", "In random samples, the differences between a case's states and tops moved by a mean 0.01 eV (1% of their mean size) and at most 0.10 eV, in 174 cases, with two more k-points each way in rev-vdW-DF2. Lone atoms' formation energies then moved by a mean 0.01 eV (1% of their mean size) and at most 0.14 eV, in 171 cases. The Bader charges' grid wasn't tested.", "Our DFT code, a second code with its own datasets, differed on the energies between states and tops by a mean 0.02 eV (1% of their mean size) and at most 0.14 eV, in 122 cases, and in r²SCAN+rVV10 by a mean 0.02 eV (1% of their mean size) and at most 0.15 eV, in 122 cases. It didn't repeat the formation energies.", "On lattice sites, a larger slab moved those differences in rev-vdW-DF2 by a mean 0.11 eV (13% of their mean size) and at most 0.53 eV, in 18 cases, and the formation energies by a mean 0.09 eV (5% of their mean size) and at most 0.59 eV, in 20 cases.", "Between the atoms, a larger slab moved those differences in rev-vdW-DF2 by a mean 0.08 eV (4% of their mean size) and at most 0.37 eV, in 9 cases, and the formation energies by a mean 0.05 eV (4% of their mean size) and at most 0.20 eV, in 9 cases.", "With three times the starts, on the same potential, 1 of 119 states and 1 of 15 tops were new or over 0.05 eV lower."], "sites": [{"site_under_the_outermost_atoms_Å": 0.0, "the_guest_lies": "in the site", "formation_energy_eV": {"rev-vdW-DF2": 0.1, "RPBE": 0.01, "BEEF-vdW": 0.07, "r²SCAN+rVV10": 0.01, "range": "0.09 eV, of values near zero", "signs": "too near zero to tell"}, "energy_over_that_at_4.0_Å_eV": {"rev-vdW-DF2": -0.05, "RPBE": -0.04, "BEEF-vdW": -0.03, "r²SCAN+rVV10": -0.06, "range": "0.03 eV, of values near zero", "signs": "too near zero to tell"}, "in_rev-vdW-DF2": {"move_off_the_site_Å": 0.04, "height_over_the_clean_face's_outermost_atoms_Å": 0.04, "nearest_neighbours_Å": {"Ni": [2.49, 2.49, 2.49, 2.49, 2.49, 2.49, 2.5, 2.5, 2.5]}, "bader_charge_e": -0.41, "largest_move_of_a_film_atom_Å": 0.04, "change_of_the_cell's_moment_μB": 0.0, "it_and_its_neighbours_Å": "Ir 0.00 0.00 0.04; Ni 1.24 -2.15 0.03; Ni 2.49 0.00 0.03; Ni -1.24 -2.15 0.03; Ni 1.24 2.15 0.03; Ni -2.49 0.00 0.03; Ni -1.24 2.15 0.03; Ni 1.25 0.72 -2.00; Ni -1.25 0.72 -2.00; Ni 0.00 -1.44 -2.00"}}, {"site_under_the_outermost_atoms_Å": 2.0, "the_guest_lies": "in the site", "formation_energy_eV": {"rev-vdW-DF2": 0.19, "RPBE": 0.1, "BEEF-vdW": 0.15, "r²SCAN+rVV10": 0.16, "range": "0.09 eV, 60% of their mean size", "signs": "agree"}, "energy_over_that_at_4.0_Å_eV": {"rev-vdW-DF2": 0.04, "RPBE": 0.05, "BEEF-vdW": 0.05, "r²SCAN+rVV10": 0.09, "range": "0.05 eV, of values near zero", "signs": "agree"}, "in_rev-vdW-DF2": {"move_off_the_site_Å": 0.06, "height_over_the_clean_face's_outermost_atoms_Å": -1.93, "nearest_neighbours_Å": {"Ni": [2.49, 2.49, 2.49, 2.49, 2.49, 2.49, 2.49, 2.49, 2.49, 2.53, 2.53, 2.53]}, "bader_charge_e": -0.36, "largest_move_of_a_film_atom_Å": 0.09, "change_of_the_cell's_moment_μB": 0.0, "it_and_its_neighbours_Å": "Ir 0.00 0.00 -1.93; Ni 1.26 -0.73 0.09; Ni -1.26 -0.73 0.09; Ni 0.00 1.45 0.09; Ni 2.49 0.00 -1.97; Ni 1.25 -2.16 -1.97; Ni 1.24 2.16 -1.97; Ni -1.25 -2.16 -1.97; Ni -2.49 0.00 -1.97; Ni -1.25 2.16 -1.97; Ni -1.24 0.72 -4.02; Ni 1.24 0.72 -4.02; Ni 0.00 -1.44 -4.02"}}, {"site_under_the_outermost_atoms_Å": 4.0, "the_guest_lies": "in the site", "formation_energy_eV": {"rev-vdW-DF2": 0.15, "RPBE": 0.05, "BEEF-vdW": 0.1, "r²SCAN+rVV10": 0.07, "range": "0.10 eV, of values near zero", "signs": "agree"}, "in_rev-vdW-DF2": {"move_off_the_site_Å": 0.03, "height_over_the_clean_face's_outermost_atoms_Å": -3.98, "nearest_neighbours_Å": {"Ni": [2.49, 2.49, 2.49, 2.49, 2.49, 2.49, 2.51, 2.51, 2.51, 2.51, 2.51, 2.51]}, "bader_charge_e": -0.39, "largest_move_of_a_film_atom_Å": 0.07, "change_of_the_cell's_moment_μB": -0.1, "it_and_its_neighbours_Å": "Ir 0.00 0.00 -3.98; Ni -1.24 2.16 -3.98; Ni -2.49 0.00 -3.98; Ni 1.25 2.16 -3.98; Ni -1.24 -2.16 -3.98; Ni 2.49 0.00 -3.98; Ni 1.25 -2.16 -3.98; Ni -1.25 -0.72 -1.93; Ni 0.00 1.44 -1.93; Ni -1.25 0.72 -6.04; Ni 1.25 -0.72 -1.93; Ni 1.25 0.72 -6.04; Ni 0.00 -1.44 -6.04"}}], "run_times": ["rev-vdW-DF2 single points on a crystal at several volumes in VASP, 2 runs (1 atoms): 356 to 359 s each on 16 vCPUs (AMD EPYC).", "RPBE single points on a crystal at several volumes in VASP, 2 runs (1 atoms): 35 to 41 s each on 16 vCPUs (AMD EPYC).", "BEEF-vdW single points on a crystal at several volumes in VASP, 2 runs (1 atoms): 226 to 380 s each on 16 vCPUs (AMD EPYC, Intel Xeon).", "r²SCAN+rVV10 single points on a crystal at several volumes in VASP, 2 runs (1 atoms): 80 to 106 s each on 16 vCPUs (AMD EPYC).", "a search with the learned potential PET-MAD, 4 runs (54 atoms): 50 to 65 s each on 16 vCPUs (AMD EPYC).", "rev-vdW-DF2 relaxation of a slab in VASP, with the learned potential PET-MAD choosing the steps, 5 runs (54 atoms): 1,808 to 2,540 s each on 16 vCPUs (AMD EPYC, Intel Xeon).", "rev-vdW-DF2 single point on a slab in VASP, with Bader's charges by critic2, 4 runs (54 atoms): 1,265 to 4,289 s each on 16 vCPUs (AMD EPYC).", "RPBE, BEEF-vdW and r²SCAN+rVV10 single points on a slab in VASP, 4 runs (54 atoms): 7,070 to 14,018 s each on 16 vCPUs (AMD EPYC, Intel Xeon)."]}